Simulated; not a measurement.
{"material": "amorphous C₉₄Si₆ at 2.103 g/cm³", "family": "covalent amorphous films", "design": {"base": "C", "second": "Si", "second_percent": 6, "third": null, "third_percent": 0, "fourth": null, "fourth_percent": 0, "packing": 64}, "nominal_atomic_percent": {"C": 94.0, "Si": 6.0}, "method": "One cell of this glass, which learned potentials quenched from the melt and DFT then relaxed. One cell's values scatter about the glass's. Springs hindered gas molecules from forming while it was hot, and where there is Si they also hinder any O from bonding to C or H. The density is an input. So fast a quench leaves far more dangling bonds than a real film has, and the composition may really crystallise or unmix. VASP then calculated the cells in r²SCAN+rVV10 at one k-point, without spin. A cell counts as relaxed if no force is over 0.15 eV/Å. A learned potential proposes how the ions follow a strain or a field, and directions in which it slides are pinned. That can leave one cell's modulus a fifth too high. The moduli are Voigt's averages, an upper bound. Neighbours are counted within 0.4 Å of the sum of their covalent radii but not across four-membered rings, and their means are over the atoms other than hydrogen. The mean bond length averages each kind of bond's median, and leaves out bonds to hydrogen. The formation energy is from the elements' crystals and molecules, whose runs had their own cutoff and k-meshes, with no correction. The electrons' responses are plain r²SCAN's. The spectrum is of independent electrons on a finer mesh, with the empty bands raised by HSE06's shift. The index is at 633 nm, from ε∞ in a finite field, with that spectrum's dispersion. A defect's absorption can pull a cell's index below √ε∞.", "check_against_measurements": {"summary": "Against measurements on deposited films, at their measured densities, this method's mean error, and its root-mean-square error in a change, were: Young's modulus 15% high and 31% (9 cases, and 4 with no value); index 31% high and 76% (10 cases, and 7 with no value); dielectric constant κ 4% low and 23% (13 cases, and 1 with no value). Over amorphous materials of all sorts, they were 1% high and 2% for 50 bond lengths, and 1% high and 13% for 53 coordination numbers. The index did no better than predicting no change. No formation energy or thermal conductivity was compared.", "properties": {"Young's modulus": {"bar": "missed, with an error in a change of 31%, against a bar of 22% and 143% for predicting no change", "least_change_taken_as_resolved": "37%"}, "dielectric constant κ": {"bar": "missed, with an error in a change of 23%, against a bar of 15% and 40% for predicting no change", "least_change_taken_as_resolved": "27%"}, "mean bond length": {"bar": "missed, with an error in a change of 2.7% among films, against a bar of 2% and 22% for predicting no change", "least_change_taken_as_resolved": "4%"}, "mean coordination number": {"bar": "missed, with an error in a change of 13% (15% among films), against a bar of 10% and 69% for predicting no change", "least_change_taken_as_resolved": "17%"}}, "failed": {"refractive index": "an error in a change of 76%, against a bar of 3.5% and 18% for predicting no change"}}, "atoms_in_the_cell": {"C": 94, "Si": 6}, "density_g_per_cm3": 2.103, "youngs_modulus_gpa": 222.482, "mean_coordination": 3.1, "mean_bond_length_angstrom": 1.505, "formation_energy_ev_per_atom": 0.586, "pressure_gpa": -3.532, "bulk_modulus_gpa": 147.704, "shear_modulus_gpa": 89.067, "hse06_gap_between_levels_at_gamma_ev": 0.458, "failures": ["It gave no response to a field. Its gap in r²SCAN is under 0.25 eV, which is too narrow for a finite field."], "structure_from_the_learned_potential": {"cubic_cell_side_angstrom": 10.081, "positions_angstrom": {"C": [[9.553, 4.851, 7.704], [5.635, 6.984, 8.672], [3.447, 5.317, 6.482], [4.518, 6.286, 8.25], [5.098, 2.729, 5.025], [3.599, 6.614, 4.373], [5.717, 8.347, 8.248], [1.737, 0.929, 6.891], [0.755, 9.37, 4.434], [3.098, 5.469, 5.102], [10.045, 2.495, 7.56], [7.73, 3.478, 2.678], [8.042, 3.282, 6.29], [4.139, 6.467, 6.917], [3.694, 9.781, 2.981], [3.589, 5.426, 0.268], [4.014, 7.878, 4.921], [3.71, 0.044, 5.583], [1.408, 0.687, 4.608], [5.071, 0.942, 7.646], [8.04, 9.211, 1.137], [1.477, 9.084, 8.375], [9.428, 6.136, 7.074], [6.972, 1.682, 9.07], [6.435, 9.327, 8.995], [3.165, 2.337, 9.226], [6.176, 0.627, 8.601], [1.687, 7.032, 9.806], [8.925, 2.948, 2.014], [9.206, 3.586, 7.188], [6.765, 3.2, 6.972], [8.473, 8.022, 1.892], [5.981, 2.391, 3.944], [9.48, 2.27, 4.452], [3.701, 6.308, 2.953], [0.252, 7.06, 7.743], [3.342, 4.45, 7.718], [3.892, 2.399, 0.306], [1.297, 8.17, 3.633], [2.225, 4.59, 4.263], [9.636, 9.504, 3.44], [2.456, 6.537, 2.148], [2.435, 0.591, 5.704], [2.564, 6.291, 0.686], [7.254, 2.804, 3.881], [6.838, 5.887, 4.243], [0.345, 5.041, 8.871], [7.784, 6.027, 5.06], [4.02, 2.857, 4.124], [3.934, 9.251, 4.399], [4.081, 1.039, 2.439], [8.48, 0.367, 1.515], [2.637, 3.312, 3.969], [6.157, 5.425, 3.1], [4.382, 7.681, 6.293], [8.262, 2.856, 4.956], [0.58, 1.692, 6.606], [7.268, 8.805, 10.047], [4.879, 2.28, 2.908], [2.165, 1.222, 9.316], [0.465, 4.084, 9.883], [6.642, 3.839, 9.669], [9.807, 7.402, 5.199], [2.929, 8.988, 2.062], [1.831, 8.445, 9.697], [4.836, 5.662, 2.468], [3.799, 5.247, 8.841], [7.916, 5.415, 1.147], [2.151, 7.938, 2.631], [4.605, 5.027, 1.198], [6.753, 3.025, 8.543], [9.259, 0.542, 2.693], [7.35, 7.412, 0.081], [2.474, 9.281, 0.684], [0.116, 7.231, 3.765], [3.559, 3.01, 7.963], [4.599, 2.35, 7.389], [0.718, 8.321, 7.269], [9.659, 1.982, 2.97], [9.28, 8.198, 2.993], [0.364, 1.641, 5.209], [7.029, 5.186, 9.964], [5.511, 2.919, 6.398], [4.967, 8.692, 7.095], [0.798, 6.41, 8.895], [7.185, 4.691, 2.302], [3.466, 1.35, 1.199], [8.022, 6.898, 1.171], [6.642, 6.433, 9.473], [2.562, 0.548, 0.46], [8.9, 6.472, 5.796], [4.614, 10.015, 6.778], [1.867, 0.338, 8.199], [0.413, 8.47, 5.82]], "Si": [[9.701, 4.501, 1.356], [8.369, 1.795, 0.386], [5.305, 3.351, 1.019], [0.982, 5.582, 3.082], [1.592, 1.925, 3.184], [0.333, 2.345, 9.35]]}}, "structure_relaxed_by_dft": {"cubic_cell_side_angstrom": 10.081, "positions_angstrom": {"C": [[9.54, 4.856, 7.708], [5.593, 6.978, 8.683], [3.399, 5.322, 6.52], [4.462, 6.3, 8.294], [5.101, 2.777, 5.02], [3.542, 6.603, 4.4], [5.722, 8.324, 8.208], [1.772, 0.899, 6.853], [0.758, 9.399, 4.397], [3.055, 5.463, 5.136], [10.056, 2.471, 7.584], [7.716, 3.516, 2.687], [8.047, 3.295, 6.308], [4.053, 6.488, 6.965], [3.719, 9.756, 2.96], [3.56, 5.394, 0.298], [4.004, 7.852, 4.923], [3.723, 0.034, 5.539], [1.405, 0.714, 4.576], [5.063, 0.934, 7.59], [8.004, 9.234, 1.14], [1.532, 9.039, 8.357], [9.419, 6.166, 7.081], [6.918, 1.654, 9.089], [6.425, 9.315, 8.976], [3.26, 2.297, 9.209], [6.149, 0.618, 8.572], [1.659, 6.996, 9.816], [8.897, 2.971, 2.028], [9.219, 3.584, 7.199], [6.752, 3.231, 7.002], [8.47, 8.057, 1.873], [5.977, 2.407, 3.958], [9.467, 2.274, 4.469], [3.652, 6.292, 2.98], [0.261, 7.06, 7.735], [3.326, 4.44, 7.759], [3.949, 2.413, 0.319], [1.285, 8.204, 3.609], [2.205, 4.588, 4.271], [9.612, 9.53, 3.435], [2.44, 6.532, 2.151], [2.454, 0.625, 5.66], [2.516, 6.251, 0.704], [7.25, 2.853, 3.893], [6.841, 5.91, 4.267], [0.318, 5.053, 8.863], [7.791, 6.038, 5.072], [4.012, 2.873, 4.133], [3.933, 9.228, 4.379], [4.129, 1.004, 2.432], [8.421, 0.396, 1.528], [2.643, 3.326, 3.944], [6.146, 5.481, 3.111], [4.341, 7.673, 6.306], [8.255, 2.882, 4.977], [0.575, 1.651, 6.624], [7.233, 8.821, 10.049], [4.884, 2.285, 2.918], [2.568, 1.02, 9.188], [0.338, 4.109, 9.886], [6.629, 3.852, 9.684], [9.828, 7.417, 5.199], [2.952, 8.955, 2.038], [1.878, 8.4, 9.67], [4.846, 5.71, 2.493], [3.787, 5.207, 8.882], [7.917, 5.437, 1.15], [2.146, 7.941, 2.618], [4.571, 5.035, 1.245], [6.745, 3.027, 8.577], [9.213, 0.569, 2.694], [7.334, 7.416, 0.081], [2.588, 9.19, 0.643], [0.097, 7.269, 3.748], [3.564, 3.006, 7.96], [4.581, 2.344, 7.345], [0.752, 8.312, 7.276], [9.618, 1.991, 2.977], [9.262, 8.229, 2.981], [0.348, 1.633, 5.223], [7.01, 5.197, 9.987], [5.517, 2.959, 6.404], [4.979, 8.676, 7.064], [0.795, 6.395, 8.89], [7.165, 4.733, 2.31], [3.608, 1.276, 1.146], [8.043, 6.914, 1.148], [6.591, 6.439, 9.518], [2.856, 0.406, 0.332], [8.92, 6.505, 5.806], [4.621, 10.005, 6.727], [2.008, 0.286, 8.149], [0.456, 8.469, 5.813]], "Si": [[9.675, 4.518, 1.386], [8.284, 1.82, 0.385], [5.333, 3.355, 1.077], [0.934, 5.581, 3.109], [1.553, 1.974, 3.146], [0.218, 2.379, 9.423]]}}, "run_times": ["melt and quenches on learned NEPs in LAMMPS, and an anneal on PET-MAD-S 1.6, 6 runs (100 atoms): 3,461 to 6,234 s each on 4 vCPUs (AMD EPYC, Intel Xeon).", "r²SCAN+rVV10 relaxation in VASP, 5 runs (100 atoms): 261 to 769 s each on 16 vCPUs (AMD EPYC, Intel Xeon).", "a step, with no result, 4 runs: 50 to 68 s each on 16 vCPUs (AMD EPYC, Intel Xeon).", "r²SCAN+rVV10 elastic constants in VASP, 5 runs (100 atoms): 740 to 1,098 s each on 16 vCPUs (AMD EPYC).", "HSE06 levels in VASP, 4 runs (100 atoms): 67 to 102 s each on 16 vCPUs (AMD EPYC, Intel Xeon).", "r²SCAN optical spectrum in VASP, 4 runs (100 atoms): 204 to 445 s each on 16 vCPUs (AMD EPYC, Intel Xeon)."]}